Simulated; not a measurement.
{"formula": "Pb4PuTe5", "space_group": "I4/mmm", "property": "band gap", "method": {"name": "HSE06, without phonons or spin–orbit coupling", "program": "dft", "known_error": "In our tests HSE06 left no gap in two magnets that are measured to have one of about 1 eV or more."}, "notes": ["The calculation keeps the crystal's symmetry, so it could miss a gap that needs orbitals or charges to order, or atoms to pair.", "The remaining notes are on the crystal's structure and ground state.", "A partly filled 5f shell has several states in r²SCAN, and a calculation can end in one that is up to 0.1 eV per atom above the lowest, with another gap and another ranking of the magnetic orders. In our tests, r²SCAN's volumes for metals with moments on plutonium ran from 6% too small to 10% too large.", "The ground state's moments on plutonium are the spins alone, without the orbital moments that spin–orbit coupling brings. The real moments on plutonium, and their order, may be quite different, and in many such metals they vanish.", "DFT can miss strong correlation in the 5f bands of plutonium, so the real states at the Fermi level may be quite different.", "r²SCAN+rVV10 can give a metal moments that are too large, or that the real one lacks, and can choose the wrong order."], "caution": "Some of these results are doubtful; see the notes after them.", "structure": {"cell": {"a": 4.577, "c": 32.452}, "sites": [["Pb", "4e", 0, 0, 0.2008], ["Pb", "4e", 0, 0, 0.4001], ["Pu", "2a", 0, 0, 0], ["Te", "2b", 0, 0, 0.5], ["Te", "4e", 0, 0, 0.0993], ["Te", "4e", 0, 0, 0.2999]], "relaxed_in": "r²SCAN+rVV10", "starting_structure": "a calculated one from the Alexandria database"}, "values": {"band_gap_eV": 0.0}, "ground_state": {"method": "r²SCAN+rVV10", "program": "dft", "energy_above_hull_meV_per_atom": 41, "band_gap_eV": 0.0, "band_gap_with_spin_orbit_eV": 0.0, "magnetic_order": "ferromagnetic", "kind_of_order_is_decided_in_this_method": false}, "notes_on_the_results": {"notes": ["The valence and conduction bands overlap, by at least 0.23 eV.", "It isn't counted as a half-metal in HSE06: the minority spin has a gap of 1.44 eV, but the Fermi level lies at or beyond its upper edge.", "HSE06's state is the lower of two that were found with the d or f orbitals filled differently, by 5 meV per atom.", "The remaining notes are on the crystal's structure and ground state.", "The magnetic order is undecided, since the states that were compared may fill their orbitals differently.", "Spin–orbit coupling takes the ground state's density of states at the Fermi level from 0.25 to 0.72 per eV per atom. So large a change may come from a sharp peak, and is then unreliable."]}, "run_times": {"this_property": ["HSE06 single point with band energies (10 atoms, 49 k-points, bands at 5 k-points, spin-polarised): 6.8 min on 16 vCPUs (AMD EPYC).", "HSE06 single point with band energies (10 atoms, 49 k-points, bands at 5 k-points, spin-polarised): 4.1 min on 32 vCPUs (Intel Xeon).", "PBEsol+U single point, 3 runs (10 atoms, 25 k-points, spin-polarised): 23 to 49 s each on 4 vCPUs (Intel Xeon), summing to 2.0 min.", "PBEsol+U search for the lowest filling of the orbitals (10 atoms, 25 k-points, spin-polarised, light settings): 20 s on 4 vCPUs (Intel Xeon).", "Together these used 4.1 vCPU-hours."]}}